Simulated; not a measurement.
{"formula": "Nd5Ir2", "space_group": "C2/c", "property": "Bader charges", "method": {"name": "r²SCAN, with Bader's analysis of the density", "program": "our DFT code", "known_error": "In our tests on ten compounds of lanthanides with 4f in the core, our DFT code's charge on the lanthanide was 0.03 to 0.08 e higher than VASP's, and no other element's differed by more."}, "notes": ["Sites are numbered by element in the order of the structure's list, and are given only where an element's atoms differ by 0.05 e or more.", "A Bader charge is not an oxidation state: in a salt it's usually smaller, and in an alloy it also counts how the atoms share the space.", "Our own script averages the atoms' charges, and gives any maximum of the density on a bond between two like atoms of a non-metal or metalloid to those atoms.", "Electrons between the atoms, as in an electride, count as an atom's unless the density has a maximum there.", "The values leave out spin–orbit coupling.", "The remaining notes are on the crystal's structure and ground state.", "Nd is calculated as trivalent, with its 4f electrons held in the core, so their moment and levels are left out. Its PAW file is pslibrary's, regenerated with an added f projector that was set by agreement with VASP.", "The ground state's values with spin–orbit coupling are our DFT code's without it, plus the changes that VASP finds in r²SCAN, since our DFT code can't add it with our PAW files that hold 4f electrons in the core."], "structure": {"cell": {"a": 16.611, "b": 6.717, "c": 7.308, "beta": 96.41}, "sites": [["Nd", "4e", 0, 0.0676, 0.25], ["Nd", "8f", 0.0925, 0.3891, 0.9167], ["Nd", "8f", 0.2175, 0.0666, 0.319], ["Ir", "8f", 0.1113, 0.2115, 0.5743]], "relaxed_in": "r²SCAN", "starting_structure": "a calculated one from the Materials Project"}, "values": {"mean_charges_e": {"Nd": 0.99, "Ir": -2.48}, "charges_of_unlike_sites_e": {"Nd1": 1.17, "Nd2": 0.99, "Nd3": 0.9}, "mean_basin_volumes_Å3": {"Nd": 26.2, "Ir": 35.7}}, "ground_state": {"method": "r²SCAN", "program": "our DFT code", "energy_above_hull_meV_per_atom": 0, "magnetic_order_without_4f_moments": "none"}, "run_times": {"this_property": ["Our DFT code, r²SCAN single point with Bader charges (14 atoms, 240 k-points): 39 s on 16 vCPUs (AMD EPYC)."]}}